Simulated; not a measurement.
{"formula": "YGa6", "space_group": "P4/nbm", "property": "surface energy and work function", "of": {"face": "(2 0 1)", "termination": "half a plane of Ga, with half a plane of Ga at 1.23 Å and Ga at 1.55 Å beneath it as cut"}, "method": {"name": "r²SCAN on a slab", "program": "dft", "known_error": "In our r²SCAN tests, work functions were 0.2 eV too low on average and up to 0.7 (37 faces of 16 crystals), and five elements' mean surface energies within 21% of measurement; compounds' are untested."}, "notes": ["The surface stress is rough: in our test on one face of a metal, it went from 0.8 to 1.9 N/m with the mesh and the thickness.", "The cut isn't flat, but goes round some atoms.", "The cut breaks 29.2 Ga–Ga (2.50 to 3.15 Å) and 10.4 Y–Ga (3.05 to 3.21 Å) bonds per nm², for the two new faces together.", "The slab is bare and stoichiometric. A learned potential (PET-OMat) chose its cut and starting positions, from which r²SCAN relaxed it, with its middle held. A reconstruction may have been missed, and no other thickness was tried."], "caution": "Some of these results are doubtful; see the notes after them.", "values": {"surface_energy_J_per_m2": 0.92, "work_function_eV": 4.12, "tensile_surface_stress_averaged_over_directions_N_per_m": 0.9, "outer_atoms_move_out_from_slab_middle_A": {"Ga": -0.78}}, "structure": {"origin_choice": 2, "cell": {"a": 5.933, "c": 7.505}, "sites": [["Y", "2c", 0.75, 0.25, 0], ["Ga", "4g", 0.25, 0.25, 0.1616], ["Ga", "8m", 0.064, 0.936, 0.3499]], "relaxed_in": "r²SCAN", "starting_structure": "a measured one from the Crystallography Open Database", "slab": {"atoms": 56, "thickness_A": 11.0, "surface_cell": {"a": 5.93, "b": 16.14, "gamma": 90.0}}}, "ground_state": {"method": "r²SCAN", "program": "dft", "energy_above_hull_meV_per_atom": 0, "magnetic_order": "none"}, "notes_on_the_results": {"notes": ["Relaxing moves Ga atoms by up to 1.1 Å, so the values are of a face that has rearranged, and may no longer end as it was cut.", "Another cut of this face gives 0.76 J/m²."]}, "run_times": {"this_property": ["The learned potential PET-OMat, first guess at the structure, which DFT may not use (14 atoms): 7 s on 4 vCPUs (AMD EPYC).", "The learned potential PET-OMat, screening and relaxations of candidate slabs, 3 runs (at most 112 atoms): from 2.2 min (1 face) to 22 min (12 faces) on 16 vCPUs, summing to 28 min.", "r²SCAN relaxation in a fixed cell, 2 runs (56 atoms, 21 k-points, cell with vacuum): 55 s (6 steps) and 2.0 min (9 steps) on 16 vCPUs (AMD EPYC).", "r²SCAN single point, 2 runs (56 atoms, 40 k-points, cell with vacuum): 5 to 6 s each on one H100 GPU.", "r²SCAN single point, 2 runs: 90 s (14 atoms, 960 k-points) and 7.7 min (28 atoms, 440 k-points) on 4 vCPUs (AMD EPYC).", "r²SCAN relaxation in a fixed cell, 4 runs (cell with vacuum): from 27 s (28 atoms, 49 k-points, 6 steps) to 77 s (56 atoms, 21 k-points, 5 steps) on 16 vCPUs (AMD EPYC), summing to 3.0 min.", "r²SCAN single point, 6 runs: from 12 s (14 atoms, 900 k-points) to 1.8 min (56 atoms, 40 k-points, cell with vacuum) on 16 vCPUs (AMD EPYC), summing to 4.0 min.", "Together these used 11 vCPU-hours and 10 s of an H100.", "These runs were for 6 cuts of its faces together."]}}